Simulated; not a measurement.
{"material": "amorphous SiO₂/largely crystalline HfO₂ with an oxide layer of 50% P and 50% Yb, at 3.6×10¹⁴ cations/cm²", "family": "thinner and thicker dipole layers between amorphous silica and largely crystalline hafnia", "design": {"dopant": "P", "codopant": "Yb", "share": 50, "cations": 4}, "added_cations_1e14_per_cm2": {"P": 1.81, "Yb": 1.81}, "method": "Learned potentials made this structure. NEP89 quenched the two films, and PET-MAD relaxed them, and then, with every mass set to 25 u, melted the middle of the stack at 5000 K, held it at 3200 K for 4.5 ps, cooled it to 1400 K in 9 ps and then to 100 K, and relaxed it. r²SCAN in VASP at 420 eV (PAW, Γ point, dipole correction) then relaxed it for up to 12 steps, towards 0.12 eV/Å. Atoms tagged 0 stayed where the potentials put them, and those tagged 2 moved as one body. A threshold shift is the vacuum step of a blank, which is the same stack with a layer of HfO₂, less this stack's. The learned potential is poor for open 4f shells, so it melted Lu in place of Yb, and only the DFT relaxation tells the two apart. There Yb is trivalent, with its 4f electrons held in the core, so their levels are left out of the gap. In trials with P alone, at eight cations a cell, no chain of bonds joined the silica to the hafnia in 3 of 16 cells. The shift of such a cell is that of two separate faces with the oxide between them, and not of a bonded gate stack. Our DFT code has no PAW file of Eu, Gd or Yb with 4f in the core, so VASP calculated these cells. The undoped ones are our DFT code's. The blank's layer has as many cations as this one. What HSE06 adds to the blank is taken from a blank with eight. No cell was tested for whether bonds still join the silica to the hafnia.", "check_against_measurements": "At this dose the method failed its check. With La, Al and Y, mean shifts from the blank were 0.165 V off, where predicting no shift gives 0.166, though the three came out in the measured order. From the stack with no layer, which wasn't the check's zero, they were 0.05 V off. The measured values were interpolated or scaled from other doses, and the other elements and quantities are unchecked at this one. No measured shift was compared for P. No measured shift was compared for Yb.", "limits": "There is no silicon channel, gate metal or fixed charge, and the layer was put at the interface by hand. The potentials have no explicit long-range electrostatics. PET-MAD's energies favour large dipoles more than r²SCAN's do, so it probably exaggerates differences between layers. The slab's free faces can set its gap. The melt's height is fixed by an assumed volume for each oxide, which the added thickness mostly repeats.", "note": "This is one small glass. Its step scatters from glass to glass by 0.6 to 1.2 V, depending on the layer, so only the mean of many is a prediction. A state's shares are of its weight inside VASP's PAW spheres, and another division would give other shares.", "zero_of_the_shifts": "The blank only adds HfO₂ to HfO₂, which should shift nothing, yet its vacuum step lies 0.21 ± 0.05 V from that of the stack with no layer, for an unknown cause. So the zero of these shifts is unsure by about that much, and those from the blank were mostly more negative than the measured ones. This layer's mean shift is negative from the blank and positive from the stack with no layer, so the calculation doesn't show which way it moves a threshold.", "threshold_shift_of_all_cells_V": {"mean": -0.205, "standard_error": 0.078, "cells": 126, "mean_from_the_stack_with_no_layer": 0.014}, "r2SCAN": {"vacuum_step_hafnia_less_silica_eV": -1.878, "slab_gap_eV": 3.741, "highest_filled_state_shares": {"Si": 0.0, "O": 0.97, "Hf": 0.0, "P": 0.0, "Yb": 0.02}, "lowest_empty_state_shares": {"Si": 0.0, "O": 0.15, "Hf": 0.85, "P": 0.0, "Yb": 0.0}, "threshold_shift_V": 1.212, "largest_force_left_eV_per_angstrom": 0.109, "dopants": {"P": {"effective_coordination_number": 3.92, "oxygen_bond_angstrom": 1.534, "share_of_its_oxygens_on_Si": 0.12, "share_of_its_oxygens_on_Hf": 0.62}, "Yb": {"effective_coordination_number": 4.95, "oxygen_bond_angstrom": 2.177, "share_of_its_oxygens_on_Si": 0.45, "share_of_its_oxygens_on_Hf": 0.55}}, "Si_O_Si_bridges": 44, "oxygens_on_one_Si": 8, "O_O_bonds": 0}, "structure_from_the_learned_potentials": {"cell_angstrom": [10.5, 10.5, 28.0], "elements": "Si O Si O O O O O O Si O O Si O O O Si O O O Si O O O Si O O O O O Si O Si Si Si Si Si Si O O O O O Si Si O O O Si O O Si O Si Si O O Si O Si O O O O Si O O O O O Si O O O O Hf O O O O Hf O O Hf O Hf Hf O O O O O Hf O Hf O Hf O Hf Hf Hf O Hf O Hf O Hf O Hf O O Hf O O Hf O Hf O O O O O O Hf Hf Hf Hf O O O O Hf O O O O O O O O O Hf O O O O O P Yb O O O P O Yb O", "tags": "110101100111101110000000111110101111000111001001001010011001101110010001122221121222121211112112111212122211222112112211121112211222222211112212111111111111", "positions_angstrom": [[9.126, 4.382, 12.621], [8.736, 0.234, 12.43], [9.562, 9.841, 6.481], [1.825, 9.594, 12.6], [8.583, 8.67, 5.872], [7.966, 4.961, 18.136], [1.178, 1.436, 11.817], [3.155, 3.699, 8.036], [9.185, 4.072, 5.776], [3.152, 6.659, 10.912], [5.085, 8.988, 9.422], [10.392, 10.139, 10.538], [6.708, 8.536, 9.568], [2.905, 9.26, 7.768], [2.702, 7.878, 9.986], [5.288, 4.614, 12.541], [3.415, 9.168, 9.307], [1.441, 1.63, 7.471], [7.373, 2.01, 5.955], [2.531, 6.176, 7.486], [7.741, 3.559, 6.407], [5.068, 5.57, 7.765], [2.299, 7.861, 5.545], [6.284, 1.317, 8.227], [8.438, 9.51, 13.502], [1.23, 2.954, 9.729], [6.986, 7.324, 10.62], [4.562, 7.004, 11.614], [5.385, 2.162, 12.723], [8.574, 0.166, 7.497], [8.822, 0.181, 10.78], [7.752, 3.458, 8.062], [2.352, 6.301, 13.763], [7.204, 2.377, 9.208], [5.193, 6.198, 12.846], [6.254, 3.279, 12.034], [7.122, 0.737, 6.97], [2.515, 6.272, 5.868], [0.587, 4.054, 7.491], [1.281, 10.166, 15.018], [6.36, 3.144, 10.38], [3.391, 5.43, 9.906], [2.121, 0.061, 5.567], [1.067, 1.28, 5.902], [7.783, 7.017, 12.004], [4.037, 5.784, 5.391], [10.129, 0.573, 5.568], [2.642, 10.347, 10.173], [3.575, 5.255, 8.32], [0.416, 9.106, 6.992], [9.644, 4.746, 14.116], [7.108, 8.424, 6.571], [4.075, 6.529, 14.076], [5.492, 5.781, 6.205], [1.964, 9.177, 6.442], [7.661, 9.709, 10.163], [1.332, 7.192, 14.625], [1.657, 3.068, 8.208], [7.347, 8.009, 8.131], [1.207, 2.995, 11.342], [8.686, 8.213, 12.555], [6.373, 9.893, 6.412], [2.141, 6.428, 12.165], [2.524, 3.614, 11.947], [1.368, 10.476, 11.209], [0.985, 2.749, 5.193], [1.237, 5.369, 5.32], [8.427, 1.599, 10.028], [6.233, 7.219, 5.939], [6.572, 4.59, 5.879], [0.334, 4.105, 5.89], [8.72, 5.737, 11.808], [5.98, 1.09, 16.454], [2.335, 8.232, 20.986], [0.572, 3.299, 22.801], [4.084, 7.118, 21.273], [5.829, 5.712, 20.787], [7.247, 7.174, 19.093], [4.011, 4.701, 18.968], [7.588, 0.492, 22.738], [5.703, 8.996, 18.916], [4.08, 3.303, 22.8], [0.578, 0.49, 22.744], [4.077, 1.868, 21.275], [0.965, 2.674, 14.815], [0.584, 7.116, 21.28], [8.371, 3.068, 17.559], [7.575, 3.302, 22.797], [5.692, 8.69, 16.867], [5.808, 3.312, 17.722], [7.022, 9.704, 14.203], [0.8, 9.952, 17.51], [9.326, 4.451, 22.374], [8.107, 1.878, 19.076], [3.579, 3.257, 17.654], [2.322, 0.455, 20.79], [9.348, 0.102, 18.679], [0.632, 6.83, 19.137], [4.242, 7.664, 15.98], [2.325, 4.45, 22.375], [9.246, 6.646, 18.361], [5.827, 2.983, 20.98], [0.331, 8.377, 16.082], [4.076, 5.742, 22.741], [0.573, 1.865, 21.272], [4.09, 8.551, 22.801], [5.863, 5.544, 18.557], [3.921, 9.744, 18.724], [5.828, 4.452, 22.369], [7.583, 8.551, 22.799], [5.834, 8.235, 20.978], [2.53, 6.17, 18.548], [0.497, 1.351, 19.17], [9.326, 5.711, 20.794], [2.36, 0.422, 18.689], [2.565, 7.559, 17.026], [9.336, 9.704, 22.37], [9.337, 8.233, 20.986], [5.117, 6.049, 16.798], [9.086, 0.959, 16.814], [2.33, 1.697, 17.058], [0.588, 8.548, 22.807], [7.386, 9.956, 18.569], [0.542, 4.588, 15.49], [0.574, 1.4, 16.176], [7.579, 1.867, 21.268], [5.836, 9.7, 22.37], [10.203, 6.35, 16.599], [3.723, 1.926, 19.131], [5.831, 0.459, 20.787], [7.574, 5.744, 22.746], [7.583, 7.118, 21.274], [4.08, 0.492, 22.743], [2.325, 2.979, 20.989], [9.332, 0.458, 20.783], [2.32, 5.707, 20.791], [9.266, 8.529, 17.586], [3.429, 9.021, 14.552], [4.386, 7.145, 19.15], [2.104, 4.661, 17.272], [0.578, 5.74, 22.751], [2.335, 9.701, 22.375], [4.576, 3.054, 15.686], [9.326, 2.986, 20.981], [9.382, 9.224, 14.888], [2.267, 4.818, 14.387], [7.266, 3.118, 15.776], [2.462, 10.062, 13.982], [7.394, 9.931, 16.227], [3.119, 0.889, 13.851], [6.648, 6.763, 13.183], [10.306, 3.668, 11.798], [5.928, 2.586, 16.292], [7.753, 3.504, 12.623], [3.583, 2.91, 13.548], [10.215, 3.326, 16.94]]}, "structure_after_r2SCAN": {"cell_angstrom": [10.5, 10.5, 28.0], "elements": "Si O Si O O O O O O Si O O Si O O O Si O O O Si O O O Si O O O O O Si O Si Si Si Si Si Si O O O O O Si Si O O O Si O O Si O Si Si O O Si O Si O O O O Si O O O O O Si O O O O Hf O O O O Hf O O Hf O Hf Hf O O O O O Hf O Hf O Hf O Hf Hf Hf O Hf O Hf O Hf O Hf O O Hf O O Hf O Hf O O O O O O Hf Hf Hf Hf O O O O Hf O O O O O O O O O Hf O O O O O P Yb O O O P O Yb O", "tags": "110101100111101110000000111110101111000111001001001010011001101110010001122221121222121211112112111212122211222112112211121112211222222211112212111111111111", "positions_angstrom": [[8.931, 4.287, 12.489], [8.806, 0.162, 12.316], [9.562, 9.841, 6.481], [1.765, 9.546, 12.415], [8.583, 8.67, 5.872], [7.779, 4.872, 17.799], [1.146, 1.426, 11.773], [3.155, 3.699, 8.036], [9.185, 4.072, 5.776], [3.099, 6.713, 10.844], [5.075, 9.034, 9.39], [10.392, 10.185, 10.355], [6.673, 8.552, 9.535], [2.905, 9.26, 7.768], [2.669, 7.946, 9.944], [5.159, 4.611, 12.397], [3.423, 9.222, 9.285], [1.441, 1.63, 7.471], [7.373, 2.01, 5.955], [2.531, 6.176, 7.486], [7.741, 3.559, 6.407], [5.068, 5.57, 7.765], [2.299, 7.861, 5.545], [6.284, 1.317, 8.227], [8.406, 9.41, 13.298], [1.136, 2.902, 9.682], [6.872, 7.317, 10.562], [4.486, 7.076, 11.583], [5.164, 2.142, 12.578], [8.574, 0.166, 7.497], [8.827, 0.182, 10.666], [7.752, 3.458, 8.062], [2.224, 6.256, 13.61], [7.174, 2.388, 9.183], [5.104, 6.179, 12.757], [6.082, 3.251, 11.937], [7.122, 0.737, 6.97], [2.515, 6.272, 5.868], [0.587, 4.054, 7.491], [1.145, 10.088, 14.792], [6.264, 3.139, 10.3], [3.39, 5.463, 9.889], [2.121, 0.061, 5.567], [1.067, 1.28, 5.902], [7.691, 6.935, 11.898], [4.037, 5.784, 5.391], [10.129, 0.573, 5.568], [2.662, 10.435, 10.103], [3.575, 5.255, 8.32], [0.416, 9.106, 6.992], [9.463, 4.715, 13.957], [7.108, 8.424, 6.571], [3.943, 6.471, 13.954], [5.492, 5.781, 6.205], [1.964, 9.177, 6.442], [7.647, 9.706, 10.117], [1.18, 7.162, 14.418], [1.657, 3.068, 8.208], [7.347, 8.009, 8.131], [1.051, 2.982, 11.276], [8.679, 8.087, 12.402], [6.373, 9.893, 6.412], [2.036, 6.434, 12.028], [2.324, 3.71, 11.848], [1.343, 10.5, 11.076], [0.985, 2.749, 5.193], [1.237, 5.369, 5.32], [8.392, 1.617, 9.998], [6.233, 7.219, 5.939], [6.572, 4.59, 5.879], [0.334, 4.105, 5.89], [8.53, 5.606, 11.625], [5.802, 1.038, 16.092], [2.146, 8.154, 20.604], [0.383, 3.22, 22.419], [3.895, 7.04, 20.89], [5.64, 5.633, 20.405], [7.051, 7.1, 18.742], [3.846, 4.63, 18.627], [7.399, 0.413, 22.356], [5.541, 8.955, 18.576], [3.891, 3.224, 22.417], [0.389, 0.411, 22.362], [3.888, 1.789, 20.892], [0.83, 2.633, 14.533], [0.395, 7.037, 20.897], [8.173, 2.982, 17.22], [7.387, 3.223, 22.415], [5.576, 8.62, 16.556], [5.635, 3.217, 17.412], [6.931, 9.602, 13.875], [0.626, 9.885, 17.241], [9.137, 4.373, 21.992], [7.896, 1.816, 18.732], [3.39, 3.18, 17.349], [2.133, 0.377, 20.407], [9.178, 0.019, 18.332], [0.447, 6.741, 18.806], [4.063, 7.621, 15.786], [2.137, 4.372, 21.992], [9.052, 6.557, 18.061], [5.639, 2.904, 20.597], [0.204, 8.285, 15.877], [3.887, 5.664, 22.358], [0.385, 1.786, 20.89], [3.901, 8.472, 22.419], [5.699, 5.458, 18.22], [3.757, 9.687, 18.288], [5.64, 4.374, 21.986], [7.394, 8.473, 22.417], [5.645, 8.157, 20.595], [2.338, 6.074, 18.246], [0.313, 1.299, 18.813], [9.138, 5.633, 20.411], [2.183, 0.346, 18.331], [2.341, 7.485, 16.77], [9.148, 9.625, 21.988], [9.148, 8.155, 20.603], [4.955, 5.978, 16.492], [8.894, 0.891, 16.488], [2.136, 1.641, 16.738], [0.4, 8.47, 22.424], [7.224, 9.892, 18.232], [0.38, 4.534, 15.287], [0.386, 1.348, 15.854], [7.39, 1.789, 20.886], [5.648, 9.622, 21.987], [10.023, 6.262, 16.329], [3.551, 1.843, 18.789], [5.642, 0.38, 20.405], [7.386, 5.665, 22.364], [7.395, 7.04, 20.891], [3.891, 0.413, 22.36], [2.136, 2.901, 20.607], [9.143, 0.38, 20.4], [2.131, 5.628, 20.409], [9.132, 8.444, 17.358], [3.299, 8.941, 14.376], [4.194, 7.086, 18.795], [1.887, 4.558, 17.018], [0.389, 5.662, 22.369], [2.146, 9.622, 21.992], [4.382, 3.016, 15.412], [9.137, 2.907, 20.598], [9.257, 9.156, 14.723], [2.127, 4.788, 14.255], [7.06, 3.082, 15.448], [2.353, 9.994, 13.806], [7.217, 9.893, 15.898], [3.037, 0.805, 13.738], [6.58, 6.692, 13.109], [10.099, 3.543, 11.685], [5.743, 2.533, 15.973], [7.57, 3.406, 12.572], [3.338, 2.838, 13.389], [10.023, 3.226, 16.634]]}, "run_times": ["melt and quench of 2 cells with the learned potential PET-MAD, 64 runs (156 atoms): 1,892 to 5,159 s each on 4 vCPUs (AMD EPYC, Intel Xeon).", "r²SCAN relaxation in VASP, 128 runs (156 atoms): 728 to 9,802 s each on 16 vCPUs (AMD EPYC, Intel Xeon).", "HSE06 single point in VASP, 4 runs (156 atoms): 1,035 to 1,265 s each on 16 vCPUs (AMD EPYC, Intel Xeon)."]}